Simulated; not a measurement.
{"material": "amorphous SiO₂/largely crystalline HfO₂ with an oxide layer of 75% Ce and 25% Lu", "family": "dipole layers between amorphous silica and largely crystalline hafnia", "design": {"dopant": "Lu", "codopant": "Ce", "share": 75}, "added_cations_1e14_per_cm2": {"Ce": 5.44, "Lu": 1.81}, "method": "Learned potentials made this structure. NEP89 quenched the two films, and PET-MAD relaxed them, and then, with every mass set to 25 u, melted the middle of the stack at 5000 K, held it at 3200 K for 4.5 ps, cooled it to 1400 K in 9 ps and then to 100 K, and relaxed it. r²SCAN at 500 eV (PAW, Γ point, dipole correction) then relaxed it for up to 12 steps, towards 0.12 eV/Å. Atoms tagged 0 stayed where the potentials put them, and those tagged 2 moved as one body. The undoped stacks' and crystalline oxides' values were calculated beforehand in the DFT code, with the same PAW files. A threshold shift is the vacuum step of a blank, which is the same stack with a layer of HfO₂, less this stack's.", "check_against_measurements": "This method missed its check: for six elements, differences between mean shifts were 0.32 V off, where 0.25 was allowed and predicting no change gives 0.44. That supports a large change's direction, and not its size. The other quantities are unchecked. No measured shift was compared for Ce. No measured shift was compared for Lu.", "limits": "There is no silicon channel, gate metal or fixed charge, and the layer was put at the interface by hand. The potentials have no explicit long-range electrostatics. PET-MAD's energies favour large dipoles more than r²SCAN's do, so it probably exaggerates differences between layers. The slab's free faces can set its gap. The melt's height is fixed by an assumed volume for each oxide, which the added thickness mostly repeats.", "note": "This is one small glass. Its step scatters from glass to glass by 0.6 to 1.2 V, depending on the layer, so only the mean of many is a prediction. A state's shares are as the DFT code divides it among the atoms, and another division would give other shares.", "zero_of_the_shifts": "The blank only adds HfO₂ to HfO₂, which should shift nothing, yet its vacuum step lies 0.26 ± 0.05 V from that of the stack with no layer, for an unknown cause. So the zero of these shifts is unsure by about that much, and those from the blank were mostly more negative than the measured ones.", "threshold_shift_of_all_cells_V": {"mean": -0.427, "standard_error": 0.062, "cells": 127, "mean_from_the_stack_with_no_layer": -0.159}, "r2SCAN": {"vacuum_step_hafnia_less_silica_eV": -1.036, "slab_gap_eV": 1.401, "highest_filled_state_shares": {"O": 0.95, "Si": 0.0, "Hf": 0.05, "Ce": 0.0, "Lu": 0.0}, "lowest_empty_state_shares": {"O": 0.03, "Si": 0.0, "Hf": 0.0, "Ce": 0.97, "Lu": 0.0}, "threshold_shift_V": 0.009, "largest_force_left_eV_per_angstrom": 0.281, "dopants": {"Ce": {"effective_coordination_number": 4.94, "oxygen_bond_angstrom": 2.235, "share_of_its_oxygens_on_Si": 0.52, "share_of_its_oxygens_on_Hf": 0.36}, "Lu": {"effective_coordination_number": 5.55, "oxygen_bond_angstrom": 2.215, "share_of_its_oxygens_on_Si": 0.55, "share_of_its_oxygens_on_Hf": 0.36}}, "Si_O_Si_bridges": 40, "oxygens_on_one_Si": 16, "O_O_bonds": 0}, "structure_from_the_learned_potentials": {"cell_angstrom": [10.5, 10.5, 29.0], "elements": "O Si O Si O O O O O O Si O Si O O O O Si O Si O O O Si O O Si O O O O Si Si Si O O Si O Si O O O O O O O Si Si Si O Si O Si Si O Si O O O O Si O Si Si O O O O O O Si O O Hf O O O O O O O Hf O O Hf O O Hf Hf Hf Hf O O O O O Hf O O O O O Hf O Hf Hf Hf O Hf O Hf Hf O O O Hf O Hf Hf O O O O Hf O O O O O O Hf O O Hf O O Hf O O Hf Hf O O O Ce Ce Ce O O O O Ce O O O O Ce O O O Ce O O Lu Lu O O", "tags": "10001100010110110101101110011001111100011100111000100111100001000000010011211212221112221112221121211221212112211211211221221222211222112112221111111111111111111111111", "positions_angstrom": [[1.017, 3.132, 10.067], [8.499, 0.38, 6.281], [6.005, 5.307, 7.873], [9.253, 5.872, 6.816], [0.548, 2.689, 13.845], [6.954, 3.516, 9.796], [2.183, 1.842, 8.062], [8.112, 10.235, 7.724], [0.698, 2.908, 6.141], [6.133, 9.0, 9.168], [9.8, 2.844, 6.988], [0.154, 5.753, 9.754], [0.975, 1.793, 9.179], [5.594, 0.103, 7.255], [1.831, 3.942, 16.163], [8.643, 1.597, 11.18], [1.512, 9.627, 7.73], [7.934, 7.939, 12.125], [10.091, 1.973, 8.325], [9.731, 7.081, 9.583], [4.486, 4.252, 9.735], [7.318, 10.379, 5.269], [6.624, 1.038, 9.519], [3.718, 4.206, 11.181], [10.403, 0.01, 13.586], [7.854, 5.862, 5.984], [1.434, 7.113, 5.967], [1.047, 8.832, 11.827], [2.63, 8.612, 9.726], [1.994, 0.681, 5.701], [9.397, 4.352, 7.355], [0.966, 9.247, 13.397], [1.173, 9.314, 10.31], [1.394, 5.274, 15.326], [0.036, 8.485, 9.518], [8.569, 3.615, 13.467], [5.011, 2.874, 6.066], [5.503, 6.865, 5.766], [4.252, 7.87, 5.774], [8.794, 7.233, 10.909], [7.799, 8.668, 16.34], [1.083, 0.425, 10.078], [9.069, 6.907, 8.079], [4.816, 9.271, 5.058], [4.096, 7.721, 13.164], [2.371, 5.103, 10.962], [10.142, 3.92, 13.436], [2.5, 8.381, 8.122], [2.096, 2.129, 6.457], [8.59, 2.023, 6.259], [3.944, 6.192, 13.538], [5.71, 4.23, 5.485], [5.738, 3.947, 8.749], [0.858, 4.622, 10.673], [10.483, 4.558, 12.005], [7.196, 2.076, 10.614], [2.577, 5.499, 14.19], [1.685, 7.072, 7.586], [0.053, 6.23, 5.848], [9.991, 10.393, 5.975], [1.025, 9.971, 6.2], [4.48, 5.184, 12.319], [6.66, 10.376, 8.436], [6.28, 5.552, 6.272], [3.852, 8.416, 7.24], [5.303, 1.534, 5.184], [3.381, 3.003, 6.032], [5.571, 2.79, 7.611], [1.128, 8.597, 5.372], [4.382, 10.15, 11.483], [5.718, 0.02, 5.631], [2.946, 6.941, 5.281], [10.288, 3.144, 18.929], [1.468, 1.132, 14.69], [6.427, 9.208, 22.122], [6.684, 6.913, 12.388], [2.463, 8.394, 18.787], [6.425, 3.961, 22.124], [6.041, 10.44, 14.279], [8.178, 3.635, 23.935], [8.177, 8.886, 23.935], [4.675, 5.075, 22.417], [4.845, 7.726, 19.557], [1.19, 0.42, 20.068], [9.773, 1.476, 19.886], [9.926, 9.209, 22.119], [1.184, 1.192, 23.882], [8.176, 10.324, 22.409], [1.05, 4.644, 18.197], [3.089, 1.44, 19.802], [8.29, 4.073, 18.697], [9.929, 1.234, 21.928], [4.678, 1.192, 23.882], [2.923, 3.962, 22.124], [6.359, 10.414, 18.142], [7.255, 2.396, 17.932], [4.678, 10.323, 22.41], [4.71, 0.022, 20.242], [1.174, 3.633, 23.942], [6.37, 5.022, 18.366], [7.228, 9.338, 11.64], [6.426, 6.485, 21.932], [2.926, 7.739, 23.514], [8.083, 5.244, 20.309], [2.926, 2.486, 23.509], [4.483, 4.074, 18.596], [9.927, 2.488, 23.51], [4.901, 2.527, 19.837], [8.295, 9.33, 18.196], [1.172, 8.886, 23.936], [1.176, 5.073, 22.417], [1.082, 9.833, 18.071], [3.142, 5.534, 18.122], [2.929, 1.239, 21.922], [8.153, 0.001, 20.222], [2.98, 6.686, 19.764], [4.672, 3.633, 23.938], [6.476, 6.444, 19.838], [4.49, 9.316, 18.405], [9.929, 3.958, 22.123], [8.169, 1.196, 23.879], [1.31, 5.52, 20.019], [1.182, 6.445, 23.886], [1.175, 10.325, 22.409], [1.164, 0.228, 16.372], [2.931, 6.489, 21.93], [2.925, 9.213, 22.127], [9.926, 6.484, 21.932], [8.178, 6.444, 23.888], [2.324, 10.093, 13.724], [6.551, 1.312, 19.741], [6.424, 1.235, 21.923], [4.678, 8.882, 23.935], [6.427, 7.736, 23.514], [4.901, 8.626, 16.557], [9.584, 5.164, 17.629], [9.927, 7.741, 23.511], [4.597, 5.316, 20.328], [4.996, 5.795, 14.741], [6.424, 2.487, 23.507], [8.178, 5.074, 22.415], [4.676, 6.442, 23.892], [9.748, 0.326, 18.276], [3.111, 0.3, 18.166], [6.831, 4.82, 13.6], [6.408, 1.518, 16.087], [9.564, 7.234, 15.738], [3.558, 2.773, 11.819], [5.82, 3.092, 14.496], [8.1, 2.585, 20.228], [1.111, 6.317, 16.504], [6.106, 8.227, 14.936], [10.478, 5.137, 14.521], [3.332, 1.846, 14.616], [4.746, 2.974, 16.964], [7.688, 6.185, 14.997], [5.123, 8.49, 10.965], [8.499, 8.422, 13.571], [6.361, 1.998, 12.017], [7.649, 7.851, 19.22], [8.219, 0.544, 13.095], [8.172, 1.302, 15.117], [0.593, 8.03, 14.377], [3.896, 3.724, 15.262], [4.538, 1.224, 12.897], [10.122, 8.432, 17.64], [2.529, 3.137, 18.932]]}, "structure_after_r2SCAN": {"cell_angstrom": [10.5, 10.5, 29.0], "elements": "O Si O Si O O O O O O Si O Si O O O O Si O Si O O O Si O O Si O O O O Si Si Si O O Si O Si O O O O O O O Si Si Si O Si O Si Si O Si O O O O Si O Si Si O O O O O O Si O O Hf O O O O O O O Hf O O Hf O O Hf Hf Hf Hf O O O O O Hf O O O O O Hf O Hf Hf Hf O Hf O Hf Hf O O O Hf O Hf Hf O O O O Hf O O O O O O Hf O O Hf O O Hf O O Hf Hf O O O Ce Ce Ce O O O O Ce O O O O Ce O O O Ce O O Lu Lu O O", "tags": "10001100010110110101101110011001111100011100111000100111100001000000010011211212221112221112221121211221212112211211211221221222211222112112221111111111111111111111111", "positions_angstrom": [[1.055, 3.181, 10.069], [8.499, 0.38, 6.281], [6.005, 5.307, 7.873], [9.253, 5.872, 6.816], [0.906, 3.157, 13.907], [6.999, 3.562, 9.731], [2.183, 1.842, 8.062], [8.112, 10.235, 7.724], [0.698, 2.908, 6.141], [6.181, 8.973, 9.106], [9.8, 2.844, 6.988], [0.179, 5.794, 9.694], [0.977, 1.842, 9.172], [5.594, 0.103, 7.255], [2.178, 4.564, 15.947], [8.74, 1.803, 11.103], [1.512, 9.627, 7.73], [8.06, 8.235, 11.994], [10.091, 1.973, 8.325], [9.765, 7.124, 9.541], [4.514, 4.221, 9.787], [7.318, 10.379, 5.269], [6.674, 1.067, 9.48], [3.834, 4.553, 11.233], [10.582, 0.383, 13.485], [7.854, 5.862, 5.984], [1.434, 7.113, 5.967], [1.066, 8.959, 11.787], [2.646, 8.643, 9.718], [1.994, 0.681, 5.701], [9.397, 4.352, 7.355], [1.098, 9.591, 13.275], [1.2, 9.376, 10.254], [1.675, 5.883, 15.14], [0.063, 8.529, 9.486], [8.822, 3.988, 13.733], [5.011, 2.874, 6.066], [5.503, 6.865, 5.766], [4.252, 7.87, 5.774], [8.815, 7.327, 10.852], [8.084, 9.249, 16.14], [1.099, 0.483, 10.065], [9.069, 6.907, 8.079], [4.816, 9.271, 5.058], [4.346, 8.258, 13.149], [2.394, 5.201, 10.896], [10.374, 4.303, 13.511], [2.5, 8.381, 8.122], [2.096, 2.129, 6.457], [8.59, 2.023, 6.259], [4.163, 6.7, 13.36], [5.71, 4.23, 5.485], [5.738, 3.947, 8.749], [0.892, 4.691, 10.628], [10.519, 4.708, 11.964], [7.26, 2.137, 10.534], [2.74, 6.082, 13.9], [1.685, 7.072, 7.586], [0.053, 6.23, 5.848], [9.991, 10.393, 5.975], [1.025, 9.971, 6.2], [4.568, 5.866, 11.974], [6.66, 10.376, 8.436], [6.28, 5.552, 6.272], [3.852, 8.416, 7.24], [5.303, 1.534, 5.184], [3.381, 3.003, 6.032], [5.571, 2.79, 7.611], [1.128, 8.597, 5.372], [4.39, 10.435, 11.194], [5.718, 0.02, 5.631], [2.946, 6.941, 5.281], [10.512, 3.832, 18.599], [1.708, 1.442, 14.523], [6.703, 9.914, 21.847], [6.821, 7.26, 12.424], [2.736, 9.034, 18.608], [6.7, 4.667, 21.848], [6.166, 10.7, 14.047], [8.453, 4.341, 23.659], [8.453, 9.592, 23.66], [4.951, 5.781, 22.142], [5.088, 8.415, 19.416], [1.451, 1.105, 19.833], [10.04, 2.17, 19.606], [10.202, 9.915, 21.843], [1.459, 1.899, 23.606], [8.451, 11.03, 22.133], [1.367, 5.281, 17.976], [3.356, 2.138, 19.533], [8.514, 4.75, 18.415], [10.205, 1.94, 21.652], [4.953, 1.899, 23.606], [3.199, 4.668, 21.849], [6.584, 11.09, 17.889], [7.414, 3.089, 17.656], [4.953, 11.029, 22.134], [4.982, 0.733, 19.984], [1.45, 4.339, 23.667], [6.63, 5.74, 18.042], [7.33, 9.583, 11.452], [6.702, 7.191, 21.657], [3.201, 8.445, 23.238], [8.335, 5.931, 20.008], [3.201, 3.192, 23.234], [4.775, 4.757, 18.21], [10.202, 3.194, 23.234], [5.153, 3.221, 19.483], [8.546, 10.032, 17.974], [1.447, 9.592, 23.661], [1.452, 5.779, 22.141], [1.333, 10.413, 17.956], [3.422, 6.21, 17.88], [3.204, 1.945, 21.646], [8.425, 0.707, 19.93], [3.275, 7.322, 19.54], [4.948, 4.339, 23.662], [6.72, 7.118, 19.576], [4.727, 9.964, 18.236], [10.205, 4.664, 21.848], [8.445, 1.902, 23.604], [1.583, 6.164, 19.777], [1.458, 7.151, 23.61], [1.451, 11.031, 22.133], [1.407, 0.518, 16.148], [3.206, 7.195, 21.654], [3.2, 9.919, 21.852], [10.201, 7.191, 21.657], [8.454, 7.151, 23.612], [2.494, 10.468, 13.395], [6.801, 2.015, 19.476], [6.7, 1.941, 21.648], [4.953, 9.588, 23.66], [6.703, 8.443, 23.238], [5.154, 9.162, 16.466], [9.798, 5.901, 17.342], [10.202, 8.447, 23.236], [4.884, 5.961, 20.036], [5.171, 6.16, 14.517], [6.7, 3.194, 23.232], [8.454, 5.781, 22.139], [4.952, 7.148, 23.616], [10.035, 1.01, 18.005], [3.349, 0.95, 17.936], [7.129, 5.266, 13.613], [6.477, 2.058, 15.917], [9.798, 7.713, 15.798], [3.836, 3.377, 12.324], [6.067, 3.535, 14.242], [8.362, 3.282, 19.929], [1.422, 6.887, 16.36], [6.343, 8.601, 14.876], [10.729, 5.649, 14.409], [3.638, 1.973, 14.666], [4.928, 3.668, 16.568], [7.832, 6.718, 15.007], [5.183, 8.697, 10.938], [8.74, 8.805, 13.348], [6.425, 2.013, 11.918], [7.833, 8.572, 18.971], [8.322, 0.744, 13.011], [8.226, 1.629, 15.0], [0.832, 8.447, 14.357], [3.965, 4.036, 14.711], [4.625, 1.267, 12.812], [10.343, 9.019, 17.609], [2.772, 3.809, 18.648]]}, "run_times": ["melt and quench of 2 cells with the learned potential PET-MAD, 64 runs (167 atoms): 2,022 to 11,481 s each on 4 vCPUs (AMD EPYC, Intel Xeon).", "r²SCAN relaxation, 128 runs (167 atoms): 419 to 11,751 s each on 16 vCPUs (AMD EPYC, Intel Xeon).", "HSE06 single point, 4 runs (167 atoms): 603 to 1,278 s each on 16 vCPUs (AMD EPYC, Intel Xeon)."]}